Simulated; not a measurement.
{"formula": "ScAg2In4", "space_group": "P4/mmm", "property": "plasma frequency and Fermi velocity", "method": {"name": "r²SCAN", "program": "The DFT code and BoltzTraP2 26.3.1", "known_error": "In our tests on 28 metals, its plasma frequencies missed the measured ones by 13% in the median and were mostly too high, most of all in the magnets Fe and FeSn, at 1.7 and 2.6 times the measured."}, "notes": ["BoltzTraP2 interpolated the bands from 320 irreducible k-points. The sums over the Fermi surface are at 300 K, without spin–orbit coupling. The plasma frequency is Drude's, unscreened. All electrons are taken to have one mean free path λ, which isn't calculated. Correlations that make electrons heavier are left out."], "values": {"plasma_frequency_eV": 5.12, "rms_fermi_velocity_1e5_m_per_s": 8.1, "resistivity_times_mean_free_path_1e-16_ohm_m2": 16.4, "lowest_plasma_frequency_eV": 4.63, "highest_plasma_frequency_eV": 5.34, "resistivity_times_mean_free_path_along_best_axis_1e-16_ohm_m2": 15.5, "resistivity_times_mean_free_path_along_worst_axis_1e-16_ohm_m2": 18.3}, "structure": {"cell": {"a": 4.662, "c": 7.107}, "sites": [["Sc", "1a", 0, 0, 0], ["Ag", "1b", 0, 0, 0.5], ["Ag", "1c", 0.5, 0.5, 0], ["In", "4i", 0, 0.5, 0.271]], "relaxed_in": "r²SCAN", "starting_structure": "a calculated one from the Alexandria database"}, "ground_state": {"method": "r²SCAN", "program": "dft", "energy_above_hull_meV_per_atom": 21, "magnetic_order": "none"}, "notes_on_the_results": {"notes": ["The plasma frequency is 5.34 eV in the ab plane and 4.63 along c, with a root mean square of 5.12. On their own k-mesh, these sums have 0.34 states per eV and atom at the Fermi level.", "The resistivity times λ is 15.5 × 10⁻¹⁶ Ω m² in the ab plane and 18.3 along c, with a harmonic mean of 16.4."]}, "run_times": {"this_property": ["r²SCAN single point with band energies, 2 runs (7 atoms, 294 k-points): 12 s (bands at 60 k-points) and 15 s (bands at 144 k-points) on 4 vCPUs (AMD EPYC).", "r²SCAN single point with band energies, 3 runs (7 atoms, 294 k-points, bands at 320 k-points): 9 to 10 s each on 16 vCPUs (AMD EPYC), summing to 29 s.", "BoltzTraP2, band interpolation and Boltzmann transport, 3 runs (7 atoms, 4 bands): from 8 s (60 irreducible k-points) to 10 s (320 irreducible k-points) on 4 vCPUs (AMD EPYC), summing to 28 s.", "Together these used 11 vCPU-minutes."]}}